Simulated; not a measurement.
{"formula": "Ba9Mg4N", "space_group": "I4/m", "property": "Bader charges", "method": {"name": "r²SCAN, with Bader's analysis of the density", "program": "our DFT code", "known_error": "In our tests on over 100 crystals, our DFT code's and VASP's mean charges of an element differed by 0.01 e in the median, and by about 0.3 e at most, in perchlorates, where our DFT code's match a calculation with all the electrons."}, "notes": ["Sites are numbered by element in the order of the structure's list, and are given only where an element's atoms differ by 0.05 e or more.", "A Bader charge is not an oxidation state: in a salt it's usually smaller, and in an alloy it also counts how the atoms share the space.", "Our own script averages the atoms' charges, and gives any maximum of the density on a bond between two like atoms of a non-metal or metalloid to those atoms."], "caution": "Some of these results are doubtful; see the notes after them.", "values": {"mean_charges_e": null}, "structure": {"cell": {"a": 14.414, "c": 6.143}, "sites": [["Ba", "2a", 0, 0, 0], ["Ba", "8h", 0.1036, 0.3678, 0], ["Ba", "8h", 0.3345, 0.5839, 0], ["Mg", "8h", 0.1255, 0.7609, 0], ["N", "2b", 0, 0, 0.5]], "relaxed_in": "r²SCAN", "starting_structure": "a calculated one, made by putting other elements into a structure from the Materials Project or the Crystallography Open Database and relaxing it with the learned potential PET-OMat"}, "ground_state": {"method": "r²SCAN", "program": "our DFT code", "energy_above_hull_meV_per_atom": 50, "magnetic_order": "antiferromagnetic", "kind_of_order_is_decided_in_this_method": false}, "notes_on_the_results": {"notes": ["A run for this analysis departs from the ground state's: a moment differs by 0.17 μB. So one of the two isn't converged, or they are in different states. For that reason its figures, which follow, don't count as the crystal's values.", "Bader charges, in e, as each element's mean: Ba +0.86, Mg −1.47 and N −1.85.", "Where an element's atoms differ, their charges by site are: Ba1 +1.06, Ba2 +0.75, Ba3 +0.92 and Mg −1.50 to −1.44.", "The atoms' regions have mean volumes, in Å³, of: Ba 40.6, Mg 62.9 and N 21.1.", "The remaining notes are on the crystal's structure and ground state.", "The magnetic order is undecided, since the lowest states are too close to rank with confidence. Only some starts reach its moments, and DFT often gives such a metal moments that the real one lacks, so this one's may not be real.", "In its magnetic order, a distortion strains the crystal by up to 1.5% and shifts atoms by up to 0.09 Å, which is averaged out in the structure that is given."]}, "run_times": {"this_property": ["Our DFT code, r²SCAN single point with Bader charges, 2 runs (14 atoms, 160 k-points, spin-polarised): 8.6 to 10 min each on 16 vCPUs (AMD EPYC)."]}}